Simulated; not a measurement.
{"formula": "SrCu8P4", "space_group": "I4/m", "property": "electric field gradients and quadrupole couplings", "method": {"name": "r²SCAN", "program": "dft", "known_error": "In our tests on 74 crystals, 83 quadrupole couplings of various elements lay typically 10% from the measured ones, and within 25% four times in five, though small ones can be far off."}, "notes": ["The gradients are for atoms at rest. Vzz is the tensor's principal value of largest size. A coupling is the size of eQVzz/h, for the isotope's tabulated quadrupole moment Q (Stone, IAEA, INDC(NDS)-0833, 2021). A site's number counts its element's sites in the structure's order."], "caution": "Some of these results are doubtful; see the notes after them.", "values": {"sites": {"Sr": {"Vzz_1e21_V_per_m2": 2.07, "asymmetry": 0.0, "isotope": "87Sr", "quadrupole_coupling_size_MHz": 15.3, "highest_NQR_line_MHz": 2.55}, "Cu1": {"Vzz_1e21_V_per_m2": 2.92, "asymmetry": 0.28, "Vzz_axis": "at right angles to c", "isotope": "63Cu", "quadrupole_coupling_size_MHz": 15.5, "highest_NQR_line_MHz": 7.87}, "Cu2": {"Vzz_1e21_V_per_m2": -1.89, "asymmetry": 0.19, "Vzz_axis": "at right angles to c (towards a neighbouring P)", "isotope": "63Cu", "quadrupole_coupling_size_MHz": 10.0, "highest_NQR_line_MHz": 5.05}, "P": {"Vzz_1e21_V_per_m2": 1.34, "asymmetry": 0.73}}}, "structure": {"cell": {"a": 10.079, "c": 3.804}, "sites": [["Sr", "2a", 0, 0, 0], ["Cu", "8h", 0.0152, 0.3659, 0], ["Cu", "8h", 0.2282, 0.662, 0], ["P", "8h", 0.2376, 0.4265, 0]], "relaxed_in": "r²SCAN", "starting_structure": "a calculated one, made by putting other elements into a structure from the Materials Project or the Crystallography Open Database and relaxing it with the learned potential PET-OMat"}, "ground_state": {"method": "r²SCAN", "program": "dft", "energy_above_hull_meV_per_atom": 3, "magnetic_order": "none"}, "notes_on_the_results": {"notes": ["By Löwdin's projections, Cu1's d orbitals hold 9.74 electrons, and dxy + dx²−y² − (dxz + dyz)/2 − dz² is −0.07, with z along the axis of Vzz; Cu2's d orbitals hold 9.74 electrons, and dxy + dx²−y² − (dxz + dyz)/2 − dz² is +0.05, with z along the axis of Vzz. These counts move charge from anions to cations, so they compare only between sites with like neighbours, and to about 0.03 electron. A positive imbalance makes Vzz more positive, but uneven p orbitals, which aren't counted, often outweigh it.", "At Sr and P, a coarser mesh of k-points may change the gradient by up to a quarter, or by 0.04 × 10²¹ V/m² where it is small."]}, "run_times": {"this_property": ["r²SCAN single point with electric field gradients, 2 runs (13 atoms): 14 s (648 k-points) and 18 s (1,029 k-points) on 16 vCPUs (AMD EPYC).", "r²SCAN single point (13 atoms, 648 k-points): 18 s on 16 vCPUs (AMD EPYC).", "Together these used 13 vCPU-minutes."]}}